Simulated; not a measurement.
{"formula": "Mg3Pd2Pt", "space_group": "P-3m1", "property": "optical response and colour of a metal", "method": {"name": "r²SCAN", "program": "dft", "known_error": "In our tests on 21 metals, its reflectance near 633 nm missed the measured one by 4 percentage points in the median, but by 19 to 28 in copper, TiN and AuAl₂, and in an earlier test by 38 in VN."}, "notes": ["The spectrum is that of independent particles, without local fields or spin–orbit coupling. The free electrons' damping isn't calculated, but taken as 0.1 eV. The transitions between bands are smeared by 0.1 eV, and their lifetimes, which would smooth peaks and dips, are left out.", "A reflectance is a flat surface's at normal incidence, and the colour is that of its mirror reflection in daylight. They and ε are means over polarisations. The film is free-standing and has that mean ε, and the sunlight is AM1.5G. The sphere is far smaller than the wavelength, and a value for a range is a mean over photon energy.", "The lowest plasmon is taken as the first energy at which ε₁ rises through zero with an ε₂ under 2, or under 5 if that zero is sharp. The strongest peak of energy loss can lie far higher. Over 8 eV ε₁ often grazes zero, so the plasmon can be many eV wide, and another zero could have counted. Its energy hasn't been tested against measurement."], "structure": {"cell": {"a": 4.451, "c": 10.896}, "sites": [["Mg", "2c", 0, 0, 0.2487], ["Mg", "2d", "1/3", "2/3", 0.0832], ["Mg", "2d", "1/3", "2/3", 0.5844], ["Pd", "1a", 0, 0, 0], ["Pd", "1b", 0, 0, 0.5], ["Pd", "2d", "1/3", "2/3", 0.3341], ["Pt", "2d", "1/3", "2/3", 0.833]], "relaxed_in": "r²SCAN", "starting_structure": "a calculated one from the Alexandria database"}, "values": {"unscreened_plasma_energy_of_free_electrons_eV": 6.2, "polarisation_of_plasmon_and_onset": "none, as they are those of the mean ε", "lowest_plasmon_eV": 15.02, "interband_onset_eV": null, "reflectance_percent": {"450 nm": 54, "550 nm": 65, "633 nm": 68, "650 nm": 69}, "permittivity_at_633_nm": {"ε1": -11, "ε2": 11}, "interband_ε2": {"0.5 eV": 103, "0.75 eV": 28, "1 eV": 15, "1.25 eV": 10, "1.5 eV": 9.7, "2 eV": 10, "3 eV": 7.3, "5 eV": 4.2}, "plasmonic_quality_−ε1/ε2_at_633_nm": 0.97, "colour_CIELAB": {"L*": 84, "a*": -1, "b*": 9, "C*": 9}, "sunlight_absorbed_by_an_opaque_piece_percent": 25, "daylight_through_a_10_nm_film_percent": 37, "width_of_hyperbolic_range_eV": 0.0, "absorption_of_a_small_sphere_in_water_um2_per_um3": {"400 to 700 nm": 27, "700 to 1350 nm": 3.5}, "mean_interband_ε2_from_800_to_2500_nm": 24}, "ground_state": {"method": "r²SCAN", "program": "dft", "energy_above_hull_meV_per_atom": 3, "magnetic_order": "none"}, "notes_on_the_results": {"notes": ["The mean ε₁ first rises through zero at 6.28 eV, but with an ε₂ of 2.5 that is too damped to count as a plasmon. With such a loss a zero counts only if its width is under a fifth of its energy, and this one's width is 2.75 eV. The lowest zero that is sharp, or has little loss, is the plasmon at 15.02 eV.", "The mean ε₂ of the transitions between bands is already over 1 at 0.3 eV, the lowest energy that is looked at, so no onset is given. A clear window, in which it stays under 1 just above the plasmon, is looked for only where the plasmon lies under 5 eV.", "The absorption of a small sphere of it in water has no strong, clear peak between 0.5 and 5 eV, but rises to 111 μm² per μm³ by 5 eV. The sphere's plasmon needs ε₁ near −3.5 and a small ε₂."]}, "run_times": {"this_property": ["r²SCAN single point with independent-particle optics (12 atoms, 400 k-points, 173 bands, k·p interpolation between the k-points): 3.3 min on 4 vCPUs (AMD EPYC)."]}}